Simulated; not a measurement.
{"formula": "Hf3Ir2AuAl3", "space_group": "P-62m", "property": "relaxed structure and formation energy", "method": {"name": "r²SCAN", "program": "our DFT code", "known_error": "On alloys and other crystals with few anions or none in our tests, it missed measured formation enthalpies by 0.05 eV per atom and volumes by 1.5% on average. Its competing phases and elements may have used any of our builds. Put on one zero, their energies agreed within 0.13 meV per atom in nine of ten, but about one magnetic run in fifty ended in another state."}, "notes": ["A learned potential took the relaxation's first steps, and DFT finished it. No distortion of lower symmetry was looked for, except any that an order of spins or orbitals brings, so the crystal may be unstable against one.", "The values with spin–orbit coupling rest on a further run, with no atom moved. All the others leave it out. In our tests on six compounds, our DFT code and VASP differed by 0.01 eV per atom on average in the coupling's effect on the formation energy.", "The hull is built from a list of measured and predicted phases of these elements, in the same method. Most of those were relaxed by a learned potential and then loosely by DFT, which in a few left the potential's cell as it was.", "In our tests the cohesive energies of 22 transition metals missed by 0.4 eV per atom on average, and a compound carries its elements' errors in proportion.", "The states at the Fermi level are averaged over about 0.1 eV.", "The formation energy is relative to hcp Hf, fcc Ir, fcc Au and fcc Al.", "Our list of phases has no other structure of this formula, so none was compared."], "structure": {"cell": {"a": 7.272, "c": 3.409}, "sites": [["Hf", "3f", 0.3996, 0, 0], ["Ir", "2d", "1/3", "2/3", 0.5], ["Au", "1a", 0, 0, 0], ["Al", "3g", 0.7266, 0, 0.5]], "relaxed_in": "r²SCAN", "before_relaxation": {"source": "a calculated one from the Open Quantum Materials Database", "space_group": "P-62m", "cell": {"a": 7.229, "c": 3.494}, "sites": [["Hf", "3f", 0.4027, 0, 0], ["Ir", "2d", "1/3", "2/3", 0.5], ["Au", "1a", 0, 0, 0], ["Al", "3g", 0.7288, 0, 0.5]]}}, "values": {"formation_energy_eV_per_atom": -0.877, "energy_above_hull_meV_per_atom": 38, "cohesive_energy_eV_per_atom": 6.16, "band_gap_eV": 0.0, "states_at_fermi_level_per_eV_per_atom": 0.17, "unenhanced_sommerfeld_coefficient_mJ_per_K2_per_mol_of_atoms": 0.41, "density_g_per_cm3": 12.74, "volume_Å3_per_atom": 17.35, "magnetic_order": "none", "formation_energy_with_spin_orbit_eV_per_atom": -0.897, "band_gap_with_spin_orbit_eV": 0.0, "states_at_fermi_level_with_spin_orbit_per_eV_per_atom": 0.18, "dimensions_of_bonding": 3, "is_polar": false, "nearest_neighbours_Å": {"Au–Al": 2.62, "Ir–Al": 2.67, "Hf–Ir": 2.8}, "neighbours": {"Hf": "4 Ir at 2.80 Å, 1 Au at 2.91 Å, 6 Al (2 at 2.93 and 4 at 3.09 Å) and 2 Hf at 3.41 Å", "Ir": "3 Al at 2.67 Å and 6 Hf at 2.80 Å", "Au": "6 Al at 2.62 Å and 3 Hf at 2.91 Å", "Al": "2 Au at 2.62 Å, 2 Ir at 2.67 Å and 6 Hf (2 at 2.93 and 4 at 3.09 Å)"}, "shortest_distances_of_other_pairs_Å": {"Ir–Ir": 3.41, "Au–Au": 3.41, "Al–Al": 3.41}, "lowest_mixture_of_other_formulas": [{"formula": "HfIrAl", "space_group": "Pnma", "share_of_atoms": 0.5, "formation_energy_eV_per_atom": -1.016, "structure_is_from": "OQMD"}, {"formula": "Hf3IrAu2Al3", "space_group": "P-62m", "share_of_atoms": 0.5, "formation_energy_eV_per_atom": -0.813, "structure_is_from": "OQMD"}], "energy_above_that_mixture_meV_per_atom": 38}, "notes_on_the_results": {"notes": ["No lower state came from starting with parallel spins. The first, coarse run had moments, which died in the relaxation.", "Its electrons could fill whole bands, but these overlap the next by at least 1.47 eV."]}, "run_times": {"relaxation_and_ground_state": ["The learned potential PET-MAD, first guess at the structure, which DFT may not use (9 atoms): 11 s on 4 vCPUs (AMD EPYC).", "Our DFT code, r²SCAN single point, 5 runs (9 atoms): from 11 s (250 k-points, light settings) to 23 s (686 k-points) on 4 vCPUs (AMD EPYC), summing to 88 s.", "Our DFT code, r²SCAN relaxation, 3 runs (9 atoms, 6 steps): from 15 s (686 k-points) to 21 s (275 k-points, spin-polarised) on 16 vCPUs (AMD EPYC), summing to 56 s.", "Our DFT code, r²SCAN single point with band energies (9 atoms, 432 k-points, bands at 140 k-points): 14 s on 16 vCPUs (AMD EPYC).", "Our DFT code, r²SCAN single point with density of states (9 atoms, 144 k-points, 1,152-point k-mesh for the density of states): 25 s on 4 vCPUs (AMD EPYC).", "Our DFT code, r²SCAN+SOC single point with density of states (9 atoms, 144 k-points, 1,152-point k-mesh for the density of states): 27 s on 16 vCPUs (AMD EPYC).", "Together these used 34 vCPU-minutes."]}}